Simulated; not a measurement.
{"step": "HfCp(NH)Cl* → HfCp(NH)* + Cl*", "abbreviations": {"Cp": "cyclopentadienyl, C5H5"}, "face": "HfN(100)", "about": "Part of a network of reactions for the thermal atomic layer deposition of HfN on itself. The slab was cut from the crystal at rev-vdW-DF2's lattice (a = 4.529 Å), and is 6.9 Å thick, with its lowest 50% of atoms held and Hf and N outermost. In rev-vdW-DF2 it had the lowest surface energy of 6 endings with the film's own formula, of 6 low-index faces that aren't polar, each in its smallest cell. In rev-vdW-DF2's tests of this slab with Cl, CO and an adatom, a finer k-mesh than the energies' moved an energy of adsorption by up to 0.02 eV (1.1%), a wider cell (where the site was the same) by 0.01 eV (0.6%), and more held layers by 0.07 eV (3.0%), where the percentages are of those energies' mean size. Its low work function can bring the program's warning of density in the vacuum, but 7.5 Å more vacuum moved the energies of NH₃, NH₂ and Br by at most 0.001 eV (0.1% of their binding). Vibrations are taken on a rigid slab, so by the reduced mass the stretch of a bond to one of its N, other than H's, can be a quarter or more too low.", "method": "Plane-wave PAW DFT in our DFT code. rev-vdW-DF2 made the structures and vibrations, from starts that learned potentials proposed, and r²SCAN+rVV10, optB88-vdW and RPBE are single points on those structures. optB88-vdW is close kin to rev-vdW-DF2, so their agreement shows little, and RPBE has no dispersion, so it binds large fragments too weakly. A star marks what is adsorbed. Each fragment is alone in its cell on a clean face, where a film that grows is crowded and rough. Energies are electronic, with no zero-point energy unless they say so. The slab is Hf40N40, with its lowest 40 atoms held, in a cell of 1.03 nm² by 25 Å, with a dipole correction. Its k-mesh is 2×2 shifted for structures and 3×3 for energies, which are extrapolated from a Gaussian smearing of 0.2 eV. Each energy had a search for lower electronic states. rev-vdW-DF2's also tested for a magnet, and the other methods have spin only where it found one. Wavenumbers are with the slab held still, so by the reduced mass the stretch of a bond to one of its atoms is too low, by up to about half where that atom is much the lighter. Reactants and products are each at their lowest found, and apart, from runs that aren't among those timed here. Atoms count as bonded within 1.22 times the sum of their covalent radii plus 0.1 Å, and hollows of different stacking aren't told apart.", "search": "The learned potential PET-MAD began 18 scans and 40 guesses with the bonds half made, and refined the lowest, which it also tried at 24 other places. Another learned potential climbed from 32 copies of the lowest tops. DFT tried 2 of the lowest paths, and a lower one may exist. Moves between sites and conformers are taken to be faster than the step. One calculator jumped between all these structures, which is the likely cause of any warning on its trajectory's energy.", "known_errors": ["Against 15 barriers of small molecules on Ru, Rh, Ir and NiAl, derived from measurements (three are those of functionals that match molecular beams, one of them RPBE), the mean absolute error was 0.41 eV (46% of the mean size) in rev-vdW-DF2, 0.50 (55%) in r²SCAN+rVV10, 0.35 (39%) in optB88-vdW and 0.16 (18%) in RPBE. On average rev-vdW-DF2 put the 7 from the gas 0.56 eV (77%) too low, the 5 splittings on the surface 0.29 eV (31%) too low and the 3 recombinations 0.28 eV (22%) too high. In rev-vdW-DF2, 29 differences between them of over 0.2 eV (0.87 on average) were 58% off, and 86% had the right sign. So rev-vdW-DF2 missed our pass mark (0.2 eV and 25%, with differences under 50% off and 85% right in sign). RPBE met it. Trends between faces are barely tested. No measured case had a halogen, a precursor or a large ligand, or was on Mo or a silicide.", "In all 26 whole reactions that were checked against tabulated enthalpies (of metal halides, carbonyls and RuO₄), all four methods put the way from the gaseous precursor to the film too far uphill, by a mean 1.6 to 1.9 eV a molecule (47% to 57% of the mean size). Their spread doesn't show this error, and how it's shared among the steps is unknown.", "A random 162 steps were searched again on PET-MAD alone, about three times as hard and from another seed. In rev-vdW-DF2 its top was over 0.1 eV lower (about 14% of a typical barrier) in 24, and that much higher in 11. Only 10 of the lower ones were converged saddles that lead to the products, and those were at most 0.5 eV lower.", "As a test of the program alone, VASP made r²SCAN+rVV10 single points on the same structures for 1099 steps of smaller fragments without spin. Its barriers differed from our DFT code's by a mean 0.004 eV (0.6% of their mean size), and by at most 0.03."], "outcome": "The top is a saddle that was converged on DFT's forces, with a negative curvature along its mode. DFT relaxations from its two sides gave the structures before and after it. Those could stop at 0.05 eV/Å, so either may be a shelf and no true minimum.", "top_above_the_reactants_eV": {"rev-vdW-DF2": 0.77, "r²SCAN+rVV10": 0.67, "optB88-vdW": 0.71, "RPBE": 0.73, "range": "0.10 eV, 14% of their mean size (0.10 eV without RPBE)"}, "reaction_energy_eV": {"rev-vdW-DF2": 0.3, "r²SCAN+rVV10": 0.15, "optB88-vdW": 0.22, "RPBE": 0.07, "range": "0.23 eV, 124% of their mean size (0.15 eV without RPBE)", "signs": "agree"}, "rates": {"about": "By transition-state theory, at kT/h over the highest in free energy of the top and the two sides, with no tunnelling, diffusion or count of equivalent paths. Where two fragments meet, a constant is per site, and is to be multiplied by both coverages. The adsorbate's atoms vibrate harmonically on a rigid slab, with imaginary modes and those under 50 cm⁻¹ raised to that, which understates the entropy of what is loosely bound.", "°C": [200, 300, 400], "forward": {"rev-vdW-DF2_zero_point_change_to_the_top_eV": -0.02, "rev-vdW-DF2_prefactor_over_the_top_at_300_°C_per_s": "5.4e+12", "log10_rate_constant_per_s": {"rev-vdW-DF2": [4.7, 6.1, 7.1], "r²SCAN+rVV10": [5.8, 7.1, 7.9], "optB88-vdW": [5.4, 6.7, 7.6], "RPBE": [5.1, 6.5, 7.4], "range": [1.1, 1.0, 0.8], "range_without_RPBE": [1.1, 1.0, 0.8]}}, "backward": {"rev-vdW-DF2_zero_point_change_to_the_top_eV": 0.0, "rev-vdW-DF2_prefactor_over_the_top_at_300_°C_per_s": "1.3e+12", "log10_rate_constant_per_s": {"rev-vdW-DF2": [7.1, 8.0, 8.6], "r²SCAN+rVV10": [6.6, 7.6, 8.3], "optB88-vdW": [6.9, 7.8, 8.5], "RPBE": [5.0, 6.2, 7.1], "range": [2.1, 1.8, 1.5], "range_without_RPBE": [0.5, 0.4, 0.3]}}}, "in_rev-vdW-DF2": {"apart": {"HfCp(NH)Cl*": "Hf to 4 Hf and 1 N; Cl to 1 Hf; N to 1 Hf", "HfCp(NH)*": "Hf to 4 Hf and 1 N; C to 1 Hf; N to 1 Hf", "Cl*": "Cl to 1 Hf"}, "along_the_path": {"before": {"eV_against_the_top_on_the_structures_mesh": -0.68, "parting_Hf1–Cl12_Å": 2.52, "bonded": "Hf to 4 Hf and 1 N; Cl to 1 Hf; N to 1 Hf"}, "top": {"eV_against_the_top_on_the_structures_mesh": 0.0, "parting_Hf1–Cl12_Å": 3.42, "bonded": "Hf to 4 Hf and 1 N; Cl to 1 Hf; N to 1 Hf"}, "after": {"eV_against_the_top_on_the_structures_mesh": -0.39, "parting_Hf1–Cl12_Å": 4.94, "bonded": "Hf to 4 Hf and 1 N; C to 1 Hf; Cl to 1 Hf; N to 1 Hf"}}, "at_the_top": {"bonds_to_the_slab_Å": {"Hf1–N(s)": [2.13], "Hf1–Hf(s)": [3.08, 3.1, 3.23, 3.31], "Cl12–Hf(s)": [2.6], "N13–Hf(s)": [2.1]}, "own_bonds_Å": {"Hf1–C2": 2.55, "Hf1–C4": 2.52, "C2–C4": 1.42, "Hf1–C6": 2.51, "C4–C6": 1.43, "Hf1–C8": 2.53, "C6–C8": 1.42, "Hf1–C10": 2.56, "C2–C10": 1.43, "C8–C10": 1.43, "Hf1–N13": 2.0}, "bader_charge_e": -0.9, "bader_charges_e": {"Hf1": 1.61, "C2": -0.15, "C4": -0.16, "C6": -0.15, "C8": -0.15, "C10": -0.26, "Cl12": -0.74, "N13": -1.46}, "work_function_eV": {"clean": 2.87, "with_it": 3.43}, "d_band_centre_of_the_bonded_atoms_when_clean_eV": 1.44, "moment_of_the_cell_μB": 0.48, "largest_move_of_a_slab_atom_Å": 0.25, "wavenumbers_cm-1": "61i 49 70 73 87 93 107 136 174 219 237 260 279 392 436 584 594 597 622 753 764 777 821 827 861 866 984 990 1040 1050 1104 1234 1339 1346 1406 1413 2997 3126 3135 3144 3149 3444", "structure_Å": "Hf1 0.00 0.00 2.15; C2 -1.90 -1.17 3.39; H3 -2.94 -0.95 3.16; C4 -1.10 -0.52 4.36; H5 -1.41 0.33 4.98; C6 0.19 -1.14 4.38; H7 1.03 -0.85 5.00; C8 0.18 -2.18 3.43; H9 1.02 -2.84 3.20; C10 -1.11 -2.21 2.81; H11 -1.49 -3.03 2.19; Cl12 3.30 -0.89 2.37; N13 0.96 1.76 2.19; H14 1.37 2.35 2.91; Hf(s) 2.24 -1.15 0.01; Hf(s) -0.90 -2.17 -0.06; Hf(s) 1.16 1.99 0.10; Hf(s) -2.00 0.94 -0.04; N(s) 0.15 -0.08 0.02"}}, "run_times": ["a search for a fragment's poses with the learned potential PET-MAD (94 atoms): 802 s on 16 vCPUs (Intel Xeon).", "a search for a step's saddles with the learned potential PET-MAD (94 atoms): 753 s on 16 vCPUs (AMD EPYC).", "rev-vdW-DF2 search for a saddle and its ends in our DFT code, with the learned potential PET-MAD choosing the steps (94 atoms): 2,423 s on 16 vCPUs (Intel Xeon).", "rev-vdW-DF2 relaxation of a slab in our DFT code (80 atoms): 41 s on 16 vCPUs (AMD EPYC).", "rev-vdW-DF2 single point on a slab in our DFT code, with a search for lower electronic states, 3 runs (80 to 94 atoms): 50 to 1,070 s each on 16 vCPUs (AMD EPYC, Intel Xeon).", "r²SCAN+rVV10 single point on a slab in our DFT code, with a search for lower electronic states, 2 runs (80 to 94 atoms): 185 to 1,417 s each on 16 vCPUs (AMD EPYC, Intel Xeon).", "optB88-vdW single point on a slab in our DFT code, with a search for lower electronic states, 2 runs (80 to 94 atoms): 68 to 836 s each on 16 vCPUs (AMD EPYC, Intel Xeon).", "RPBE single point on a slab in our DFT code, with a search for lower electronic states, 2 runs (80 to 94 atoms): 60 to 642 s each on 16 vCPUs (AMD EPYC).", "searches for saddles and their ends with a learned potential, and not DFT (94 atoms): 30 s on one shared H100.", "rev-vdW-DF2 force constants of an adsorbate by finite differences in our DFT code, 3 runs (94 atoms): 1,224 to 3,740 s each on 16 vCPUs (AMD EPYC, Intel Xeon)."]}